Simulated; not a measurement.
{"formula": "SrCo3Si7", "space_group": "R-3c", "property": "relaxed structure and formation energy", "method": {"name": "r²SCAN", "program": "dft", "known_error": "On alloys and other crystals with few anions or none in our tests, it missed measured formation enthalpies by 0.05 eV per atom and volumes by 1.5% on average. Its competing phases and elements may have used any of our builds. Put on one zero, their energies agreed within 0.13 meV per atom in nine of ten, but about one magnetic run in fifty ended in another state."}, "notes": ["A learned potential took the relaxation's first steps, and DFT finished it. No distortion of lower symmetry was looked for, except any that an order of spins or orbitals brings, so the crystal may be unstable against one.", "The hull is built from a list of measured and predicted phases of these elements, in the same method. Most of those were relaxed by a learned potential and then loosely by DFT, which in a few left the potential's cell as it was.", "In our tests the cohesive energies of 22 transition metals missed by 0.4 eV per atom on average, and a compound carries its elements' errors in proportion.", "The states at the Fermi level are averaged over about 0.1 eV.", "A label such as Si1 counts that element's sites, in the structure's order.", "The formation energy is relative to fcc Sr (ferromagnetic in r²SCAN, unlike the real metal; the moments lower that metal by about 8 meV per Sr atom), ferromagnetic fcc Co (lower in r²SCAN than its usual form) and diamond Si.", "Our list of phases has no other structure of this formula, so none was compared.", "r²SCAN puts the magnetic metals Cr, Fe and Co too low in energy beside many of their compounds, so one that has been made can seem unstable, most of all where that element is among its competing phases. In our tests, the formation energies of CoSb, Co₂P, Zr₂Co, HfCo₂, FeGe, FeSi and Cr₃Si lay about 0.1 to 0.2 eV per atom above measured ones, but those of Pt's alloys with Cr or Fe (CrPt₃, FePt, FePt₃ and Fe₃Pt) lay about as far below."], "values": {"formation_energy_eV_per_atom": -0.253, "energy_above_hull_meV_per_atom": 175, "cohesive_energy_eV_per_atom": 4.68, "band_gap_eV": 0.0, "states_at_fermi_level_per_eV_per_atom": 0.24, "unenhanced_sommerfeld_coefficient_mJ_per_K2_per_mol_of_atoms": 0.57, "density_g_per_cm3": 5.07, "volume_Å3_per_atom": 13.73, "magnetic_order": "none", "dimensions_of_bonding": 3, "is_polar": false, "nearest_neighbours_Å": {"Co–Si": 2.32, "Sr–Co": 2.99}, "neighbours": {"Sr": "6 Co at 2.99 Å and 12 Si (6 at 3.03 and 6 at 3.07 Å)", "Co": "7 Si at 2.32 to 2.44 Å and 2 Sr at 2.99 Å", "Si1": "3 Co at 2.34 Å and 6 Si at 2.62 Å", "Si2": "3 Co (1 at 2.32, 1 at 2.42 and 1 at 2.44 Å), 5 Si at 2.57 to 2.65 Å and 2 Sr at 3.03 and 3.07 Å"}, "shortest_distances_of_other_pairs_Å": {"Co–Co": 3.97}, "lowest_mixture_of_other_formulas": [{"formula": "CoSi2", "space_group": "Fm-3m", "share_of_atoms": 0.818, "formation_energy_eV_per_atom": -0.401, "structure_is_from": "the Materials Project"}, {"formula": "SrSi", "space_group": "Cmcm", "share_of_atoms": 0.182, "formation_energy_eV_per_atom": -0.547, "structure_is_from": "the Materials Project"}], "energy_above_that_mixture_meV_per_atom": 175}, "structure": {"cell": {"a": 7.378, "c": 19.224}, "sites": [["Sr", "6b", 0, 0, 0], ["Co", "18e", 0.3173, 0, 0.25], ["Si", "6a", 0, 0, 0.25], ["Si", "36f", 0.0112, 0.2065, 0.1377]], "relaxed_in": "r²SCAN", "before_relaxation": {"source": "a guess, made by putting other elements into a known structure and scaling its cell", "space_group": "R-3c", "cell": {"a": 7.28, "c": 19.315}, "sites": [["Sr", "6b", 0, 0, 0], ["Co", "18e", 0.3238, 0, 0.25], ["Si", "6a", 0, 0, 0.25], ["Si", "36f", 0.013, 0.2039, 0.1372]]}}, "notes_on_the_results": {"notes": ["No lower state came from starting with parallel spins."]}, "run_times": {"relaxation_and_ground_state": ["The learned potential PET-OMat, first guess at the structure, which DFT may not use (22 atoms): 8 s on 4 vCPUs (Intel Xeon).", "r²SCAN single point, 2 runs (22 atoms): 7 s (5×5×5 k-mesh, light settings) and 11 s (3×3×3 k-mesh, spin-polarised) on 4 vCPUs (AMD EPYC).", "r²SCAN single point, 3 runs (22 atoms): from 7 s (5×5×5 k-mesh, spin-polarised, light settings) to 12 s (7×7×7 k-mesh) on 16 vCPUs, summing to 27 s.", "r²SCAN relaxation (22 atoms, 5×5×5 k-mesh, 5 steps): 12 s on 16 vCPUs (AMD EPYC).", "r²SCAN single point with band energies (22 atoms, 162 k-points, bands at 101 k-points): 21 s on 16 vCPUs (AMD EPYC).", "Together these used 18 vCPU-minutes."]}}